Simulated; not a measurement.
{"formula": "CuGaTeS", "space_group": "Cc", "property": "point defect", "of": {"defect": "Mg on Ga's site"}, "method": {"name": "HSE06 supercell at one k-point, with the atoms held where r²SCAN left them after a search in PBEsol, and corrected for its size", "program": "VASP 6.6.1, with our DFT code for the band gap and the permittivities, and pydefect 0.10.1 for the correction"}, "notes": ["Charges from +1 to −1 were calculated, in a supercell of 48 atoms whose images lie 10.6 Å apart. There, at one mean-value k-point, away from Γ, VASP relaxed eight defect structures with PBEsol, and then, with r²SCAN, the best at each charge that the defect held. A relaxation stops, often at its first step in the second functional, once it is predicted to gain under 4 meV more in the first or 8 meV in the second, and that gain is counted. One that runs out of steps may have up to 50 meV left. The size correction (after Kumagai and Oba) uses a static permittivity of 11.8 to 12.9 by axis.", "Only the nearest neighbours are listed, so longer bonds may be left out.", "The remaining notes are on the crystal's structure and ground state.", "r²SCAN puts Cu's and Ag's filled d levels too high, so such a compound's gap is typically 0.6 to 1.1 eV too narrow, and can close."], "caution": "Some of these results are doubtful; see the notes after them.", "values": {"host_band_gap_eV": 1.62, "stable_charges": [0, -1], "transition_levels": [{"charges": "0/-1", "above_valence_band_eV": null, "below_conduction_band_eV": null}]}, "structure": {"cell": {"a": 8.021, "b": 8.025, "c": 6.854, "beta": 124.91}, "sites": [["Cu", "4a", 0, 0.1517, 0], ["Ga", "4a", 0.0433, 0.3916, 0.4996], ["Te", "4a", 0.1456, 0.1189, 0.7502], ["S", "4a", 0.1524, 0.3752, 0.2495]], "relaxed_in": "r²SCAN", "starting_structure": "a calculated one from the Open Quantum Materials Database"}, "ground_state": {"method": "r²SCAN", "program": "our DFT code", "energy_above_hull_meV_per_atom": 40, "magnetic_order": "none"}, "notes_on_the_results": {"notes": ["VASP then ran HSE06 on two of the defect's structures and on the perfect cell, with the atoms held. Those are the states that were stable in r²SCAN or might become so, and the hybrid hasn't tested any other charge. The valence-band top is the perfect cell's highest level, moved by r²SCAN's step from its k-point to the true top, and the gap of 1.6 eV is HSE06's by our DFT code. These values leave out spin–orbit coupling, which narrows the ground state's gap by 0.03 eV.", "A carrier is widely spread in the hybrid. In so small a cell its exchange with itself and the size correction then make its level too deep, so that isn't settled. In our tests such acceptors came out 0.15 to 0.35 eV deeper than measured.", "As the Fermi level rises through the gap, the defect's charge goes from 0 to −1. (0/−1) isn't settled, and came out 0.08 eV above the valence-band top and 1.54 eV below the conduction-band bottom. No positive state was found to be stable in the gap.", "Counting from the valence-band top, the study from r²SCAN's energies, in the same gap, has (0/−1) shallow, about 0.038 eV from the valence-band top by a hydrogen-like model.", "At a charge of −1, it has 2 S at 2.40 Å and 2 Te at 2.75 Å, where Ga had 2 S at 2.34 Å and 2 Te at 2.61 Å. At a charge of 0, with one unpaired electron, it has 2 S at 2.41 Å and 2 Te at 2.75 Å, where Ga had 2 S at 2.34 Å and 2 Te at 2.61 Å.", "At a charge of 0 a carrier has a wide orbital, which in so small a cell gains up to 0.12 eV too much by exchange with itself, so it may be bound that much less."], "on_the_method": {"known_error": "Only two deep acceptors' levels were checked, which were 0.06 and 0.13 eV deeper than measured."}}, "run_times": {"this_property": ["Our DFT code, r²SCAN single point (8 atoms, 60 k-points): 13 s on 4 vCPUs (AMD EPYC).", "Our DFT code, HSE06 single point with band energies (8 atoms, 80 k-points, bands at 4 k-points): 2.7 min on 16 vCPUs (AMD EPYC).", "Our DFT code, r²SCAN single point with band energies (8 atoms, 5×5×5 k-mesh, bands at 4 k-points): 18 s on 4 vCPUs (AMD EPYC).", "Our DFT code, r²SCAN DFPT Γ-point phonons, permittivity and Born charges with their ground state (8 atoms, 128 k-points, further k-points of its own for the field's response): 3.0 min on 16 vCPUs (AMD EPYC).", "pydefect, finite-size charge corrections, 8 runs: 2 to 3 s each on 4 vCPUs (AMD EPYC), summing to 19 s.", "Its runs, timed or not, include those on the perfect crystal, and the semilocal search for the defect's structures."]}}